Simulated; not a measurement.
{"material": "amorphous SiO₂/largely crystalline HfO₂ with an oxide layer of 75% In and 25% Ti", "family": "dipole layers between amorphous silica and largely crystalline hafnia", "design": {"dopant": "In", "codopant": "Ti", "share": 25}, "added_cations_1e14_per_cm2": {"In": 5.44, "Ti": 1.81}, "method": "Learned potentials made this structure. NEP89 quenched the two films, and PET-MAD relaxed them, and then, with every mass set to 25 u, melted the middle of the stack at 5000 K, held it at 3200 K for 4.5 ps, cooled it to 1400 K in 9 ps and then to 100 K, and relaxed it. r²SCAN at 500 eV (PAW, Γ point, dipole correction) then relaxed it for up to 12 steps, towards 0.12 eV/Å. Atoms tagged 0 stayed where the potentials put them, and those tagged 2 moved as one body. The undoped stacks' and crystalline oxides' values were calculated beforehand in the DFT code, with the same PAW files. A threshold shift is the vacuum step of a blank, which is the same stack with a layer of HfO₂, less this stack's.", "check_against_measurements": "This method missed its check: for six elements, differences between mean shifts were 0.32 V off, where 0.25 was allowed and predicting no change gives 0.44. That supports a large change's direction, and not its size. The other quantities are unchecked. No measured shift was compared for In. Measured with Ti alone, in other stacks: about +0.25 V for 1 nm of its oxide (Maeng et al., Applied Physics Letters 96, 082905, 2010).", "limits": "There is no silicon channel, gate metal or fixed charge, and the layer was put at the interface by hand. The potentials have no explicit long-range electrostatics. PET-MAD's energies favour large dipoles more than r²SCAN's do, so it probably exaggerates differences between layers. The slab's free faces can set its gap. The melt's height is fixed by an assumed volume for each oxide, which the added thickness mostly repeats.", "note": "This is one small glass. Its step scatters from glass to glass by 0.6 to 1.2 V, depending on the layer, so only the mean of many is a prediction. A state's shares are as the DFT code divides it among the atoms, and another division would give other shares.", "zero_of_the_shifts": "The blank only adds HfO₂ to HfO₂, which should shift nothing, yet its vacuum step lies 0.26 ± 0.05 V from that of the stack with no layer, for an unknown cause. So the zero of these shifts is unsure by about that much, and those from the blank were mostly more negative than the measured ones. This layer's mean shift is negative from the blank and positive from the stack with no layer, so the calculation doesn't show which way it moves a threshold.", "threshold_shift_of_all_cells_V": {"mean": -0.043, "standard_error": 0.065, "cells": 127, "mean_from_the_stack_with_no_layer": 0.22}, "r2SCAN": {"vacuum_step_hafnia_less_silica_eV": -1.231, "slab_gap_eV": 3.67, "highest_filled_state_shares": {"O": 0.95, "Si": 0.01, "Hf": 0.03, "In": 0.0, "Ti": 0.0}, "lowest_empty_state_shares": {"O": 0.53, "Si": 0.03, "Hf": 0.04, "In": 0.32, "Ti": 0.07}, "threshold_shift_V": -0.598, "largest_force_left_eV_per_angstrom": 0.088, "dopants": {"In": {"effective_coordination_number": 5.29, "oxygen_bond_angstrom": 2.15, "share_of_its_oxygens_on_Si": 0.31, "share_of_its_oxygens_on_Hf": 0.85}, "Ti": {"effective_coordination_number": 3.94, "oxygen_bond_angstrom": 1.813, "share_of_its_oxygens_on_Si": 0.38, "share_of_its_oxygens_on_Hf": 0.5}}, "Si_O_Si_bridges": 42, "oxygens_on_one_Si": 12, "O_O_bonds": 0}, "structure_from_the_learned_potentials": {"cell_angstrom": [10.5, 10.5, 29.0], "elements": "O O Si O O Si O O O O Si Si O Si O O Si Si Si O Si O O O Si Si O O O O Si Si O O O O Si O O O O O Si O Si Si O Si O O O O Si O O O O O O O O Si O Si Si Si O O Si O O O O O Hf O O O O O O Hf Hf Hf Hf O Hf Hf O O O O O O O Hf O Hf O O O O O O Hf O Hf Hf O O Hf O Hf O O O O O Hf Hf Hf O O Hf O O O Hf O O O Hf Hf O O Hf O O O O Hf Hf O O O O O O O In In O O O O In In In O O In O Ti O Ti", "tags": "100111001101111001110010100101000110100000010100001100010110011111110101211221212111122111112222212112211222112221221111111122221112212212112222111111111111111111111", "positions_angstrom": [[9.824, 5.863, 10.74], [4.109, 6.675, 7.415], [1.584, 4.051, 7.938], [7.004, 2.324, 12.913], [7.203, 6.526, 10.835], [10.355, 4.341, 10.493], [2.352, 7.379, 5.661], [8.678, 5.124, 7.555], [3.699, 1.835, 10.302], [9.08, 3.572, 9.688], [1.629, 8.667, 6.382], [8.638, 6.546, 11.647], [4.259, 0.488, 12.53], [1.622, 8.758, 9.593], [2.142, 9.814, 17.574], [1.655, 8.47, 8.008], [7.398, 9.168, 8.471], [3.406, 7.112, 11.505], [9.272, 9.408, 10.896], [2.05, 0.503, 14.793], [3.836, 0.393, 6.24], [2.869, 3.189, 7.47], [2.811, 6.45, 12.845], [0.127, 3.354, 7.774], [1.586, 1.818, 13.994], [7.943, 5.652, 6.191], [7.91, 9.407, 5.371], [0.123, 9.101, 10.037], [6.96, 10.434, 7.551], [2.258, 7.507, 10.421], [5.672, 6.67, 7.834], [6.789, 10.482, 5.93], [5.194, 10.15, 5.69], [2.562, 10.066, 9.806], [6.326, 9.51, 12.818], [5.534, 3.272, 6.596], [2.374, 6.508, 14.421], [0.074, 8.82, 5.894], [6.182, 8.06, 8.53], [6.534, 6.389, 6.503], [7.602, 4.289, 5.319], [2.514, 9.981, 5.988], [3.943, 3.288, 6.24], [5.153, 10.195, 10.234], [9.007, 8.393, 6.097], [5.066, 9.762, 11.846], [3.984, 0.674, 7.845], [2.973, 6.073, 6.409], [8.116, 2.613, 7.222], [3.692, 1.853, 5.486], [10.342, 3.573, 11.92], [1.281, 4.339, 9.611], [9.042, 3.619, 8.069], [3.614, 4.779, 5.586], [7.008, 1.477, 5.286], [4.505, 6.107, 10.864], [8.846, 6.849, 5.544], [2.065, 1.827, 12.452], [8.442, 5.772, 13.037], [8.65, 8.45, 7.695], [5.913, 5.393, 8.803], [3.881, 0.428, 9.46], [4.162, 8.448, 11.944], [5.967, 3.558, 12.622], [3.586, 1.816, 11.924], [5.971, 5.572, 10.427], [0.887, 4.706, 18.652], [6.235, 4.138, 11.146], [7.038, 2.917, 6.056], [7.977, 9.583, 9.901], [1.665, 5.462, 7.16], [4.39, 3.044, 12.662], [0.413, 6.002, 23.708], [6.752, 2.295, 19.616], [0.005, 2.851, 18.481], [8.053, 7.744, 21.699], [5.332, 0.748, 21.894], [3.52, 5.881, 15.403], [8.097, 2.492, 23.654], [1.029, 7.334, 18.479], [0.407, 2.502, 23.713], [8.114, 0.824, 19.32], [2.737, 7.843, 19.523], [9.948, 6.023, 18.01], [5.216, 9.296, 17.965], [0.406, 9.505, 23.714], [6.805, 4.243, 23.281], [7.821, 7.954, 19.594], [9.206, 9.516, 20.043], [1.688, 2.268, 19.266], [5.255, 2.593, 16.085], [6.849, 9.772, 19.103], [8.053, 4.241, 21.696], [8.097, 9.488, 23.66], [5.332, 4.248, 21.891], [1.555, 7.754, 23.285], [0.082, 0.75, 21.897], [10.47, 4.062, 14.98], [2.803, 7.759, 21.698], [4.134, 2.574, 20.008], [5.777, 9.437, 16.042], [8.053, 0.74, 21.701], [5.332, 7.751, 21.893], [9.236, 2.536, 20.079], [5.224, 2.61, 18.256], [0.08, 7.753, 21.898], [4.217, 2.499, 22.18], [6.803, 7.744, 23.284], [10.479, 9.552, 16.222], [9.973, 0.739, 18.287], [1.553, 0.753, 23.288], [8.102, 5.988, 23.654], [9.468, 2.497, 22.183], [1.03, 5.638, 14.495], [5.656, 2.496, 23.708], [2.848, 9.504, 23.659], [8.907, 4.212, 18.127], [7.725, 1.51, 17.298], [7.728, 4.122, 19.677], [7.673, 5.708, 14.913], [4.954, 5.96, 17.711], [10.439, 1.954, 14.091], [2.094, 3.188, 14.72], [0.174, 9.267, 18.452], [2.804, 4.251, 21.695], [2.853, 6.003, 23.649], [2.851, 2.506, 23.657], [9.47, 5.997, 22.182], [6.202, 7.38, 18.629], [0.086, 2.725, 16.504], [3.698, 6.044, 19.913], [9.466, 9.5, 22.186], [6.802, 0.743, 23.286], [4.116, 9.34, 19.95], [5.66, 5.997, 23.705], [4.22, 6.0, 22.177], [8.828, 6.054, 19.916], [0.082, 4.248, 21.897], [9.479, 5.661, 16.069], [8.47, 3.67, 14.818], [1.558, 4.25, 23.283], [4.216, 9.5, 22.184], [5.655, 9.496, 23.712], [2.803, 0.757, 21.702], [9.065, 7.906, 18.036], [3.856, 4.14, 17.658], [9.448, 0.235, 11.745], [7.992, 0.375, 14.748], [9.018, 8.108, 11.836], [2.848, 0.6, 19.52], [7.03, 2.203, 15.234], [4.523, 0.719, 18.095], [3.86, 7.734, 17.782], [7.627, 7.741, 14.794], [2.163, 8.035, 14.933], [9.493, 0.892, 16.122], [4.067, 3.963, 15.134], [9.053, 2.054, 12.408], [5.966, 4.532, 13.923], [6.04, 4.61, 18.845], [2.731, 4.154, 19.53], [6.216, 5.673, 16.283], [6.894, 9.313, 14.587], [1.45, 9.467, 19.971], [1.758, 9.544, 15.828]]}, "structure_after_r2SCAN": {"cell_angstrom": [10.5, 10.5, 29.0], "elements": "O O Si O O Si O O O O Si Si O Si O O Si Si Si O Si O O O Si Si O O O O Si Si O O O O Si O O O O O Si O Si Si O Si O O O O Si O O O O O O O O Si O Si Si Si O O Si O O O O O Hf O O O O O O Hf Hf Hf Hf O Hf Hf O O O O O O O Hf O Hf O O O O O O Hf O Hf Hf O O Hf O Hf O O O O O Hf Hf Hf O O Hf O O O Hf O O O Hf Hf O O Hf O O O O Hf Hf O O O O O O O In In O O O O In In In O O In O Ti O Ti", "tags": "100111001101111001110010100101000110100000010100001100010110011111110101211221212111122111112222212112211222112221221111111122221112212212112222111111111111111111111", "positions_angstrom": [[9.975, 5.955, 10.62], [4.109, 6.675, 7.415], [1.584, 4.051, 7.938], [6.805, 2.321, 12.703], [7.366, 6.562, 10.777], [10.414, 4.394, 10.484], [2.352, 7.379, 5.661], [8.678, 5.124, 7.555], [3.793, 1.902, 10.171], [9.126, 3.606, 9.71], [1.629, 8.667, 6.382], [8.811, 6.629, 11.559], [4.393, 0.66, 12.443], [1.621, 8.826, 9.571], [2.083, 9.95, 17.28], [1.655, 8.47, 8.008], [7.398, 9.168, 8.471], [3.457, 7.247, 11.459], [9.283, 9.506, 10.845], [2.191, 0.746, 14.646], [3.836, 0.393, 6.24], [2.869, 3.189, 7.47], [2.884, 6.433, 12.719], [0.127, 3.354, 7.774], [1.58, 1.9, 13.708], [7.943, 5.652, 6.191], [7.91, 9.407, 5.371], [0.122, 9.174, 9.986], [6.96, 10.434, 7.551], [2.3, 7.582, 10.375], [5.672, 6.67, 7.834], [6.789, 10.482, 5.93], [5.194, 10.15, 5.69], [2.517, 10.16, 9.789], [6.384, 9.502, 12.563], [5.534, 3.272, 6.596], [2.465, 6.673, 14.28], [0.074, 8.82, 5.894], [6.182, 8.06, 8.53], [6.534, 6.389, 6.503], [7.602, 4.289, 5.319], [2.514, 9.981, 5.988], [3.943, 3.288, 6.24], [5.114, 10.162, 10.15], [9.007, 8.393, 6.097], [5.044, 9.84, 11.768], [3.984, 0.674, 7.845], [2.973, 6.073, 6.409], [8.116, 2.613, 7.222], [3.692, 1.853, 5.486], [10.345, 3.718, 11.988], [1.331, 4.307, 9.614], [9.042, 3.619, 8.069], [3.614, 4.779, 5.586], [7.008, 1.477, 5.286], [4.684, 6.393, 10.842], [8.846, 6.849, 5.544], [2.066, 1.784, 12.175], [8.738, 5.792, 12.925], [8.65, 8.45, 7.695], [5.913, 5.393, 8.803], [3.87, 0.449, 9.422], [4.016, 8.638, 12.014], [5.882, 3.636, 12.464], [3.616, 1.9, 11.774], [6.069, 5.692, 10.391], [0.681, 4.875, 18.318], [6.248, 4.224, 11.03], [7.038, 2.917, 6.056], [7.956, 9.59, 9.895], [1.665, 5.462, 7.16], [4.281, 3.214, 12.491], [0.234, 6.169, 23.264], [6.632, 2.431, 19.088], [-0.162, 3.026, 17.981], [7.874, 7.91, 21.255], [5.153, 0.915, 21.45], [3.647, 6.062, 15.237], [7.918, 2.658, 23.209], [0.915, 7.489, 17.983], [0.228, 2.669, 23.269], [8.031, 0.978, 18.862], [2.591, 8.018, 19.074], [9.816, 6.174, 17.569], [5.082, 9.479, 17.584], [0.226, 9.672, 23.27], [6.626, 4.41, 22.836], [7.678, 8.111, 19.148], [9.069, 9.677, 19.595], [1.543, 2.453, 18.754], [5.175, 2.715, 15.76], [6.738, 9.946, 18.66], [7.874, 4.407, 21.251], [7.918, 9.655, 23.215], [5.153, 4.415, 21.446], [1.376, 7.92, 22.841], [-0.097, 0.917, 21.453], [10.408, 4.284, 14.371], [2.624, 7.926, 21.254], [3.943, 2.729, 19.611], [5.737, 9.614, 15.682], [7.874, 0.906, 21.257], [5.153, 7.918, 21.448], [9.089, 2.699, 19.624], [5.024, 2.78, 17.897], [-0.099, 7.919, 21.454], [4.038, 2.665, 21.736], [6.624, 7.91, 22.84], [10.504, 9.671, 15.804], [9.956, 0.886, 17.849], [1.374, 0.92, 22.844], [7.923, 6.154, 23.21], [9.289, 2.664, 21.738], [1.114, 5.848, 14.468], [5.477, 2.663, 23.264], [2.669, 9.671, 23.214], [8.725, 4.377, 17.675], [7.807, 1.614, 16.867], [7.564, 4.286, 19.231], [7.587, 5.741, 14.653], [4.798, 6.123, 17.314], [10.454, 1.864, 13.808], [1.997, 3.381, 14.25], [0.033, 9.398, 18.042], [2.625, 4.418, 21.25], [2.674, 6.17, 23.205], [2.672, 2.673, 23.212], [9.291, 6.164, 21.738], [6.033, 7.558, 18.255], [0.023, 3.028, 16.019], [3.53, 6.213, 19.457], [9.287, 9.666, 21.741], [6.623, 0.91, 22.841], [3.956, 9.515, 19.536], [5.481, 6.163, 23.26], [4.041, 6.166, 21.732], [8.677, 6.217, 19.472], [-0.097, 4.414, 21.452], [9.391, 5.715, 15.641], [8.413, 3.613, 14.365], [1.379, 4.417, 22.839], [4.037, 9.667, 21.739], [5.476, 9.663, 23.267], [2.624, 0.924, 21.257], [8.925, 8.053, 17.586], [3.672, 4.281, 17.229], [9.429, 0.399, 11.582], [8.014, 0.433, 14.399], [9.119, 8.199, 11.807], [2.65, 0.766, 19.09], [6.95, 2.197, 14.982], [4.382, 0.881, 17.7], [3.741, 7.92, 17.354], [7.548, 7.749, 14.514], [2.313, 8.238, 14.615], [9.585, 1.06, 15.658], [3.912, 4.061, 14.873], [8.892, 2.157, 12.341], [5.919, 4.679, 13.694], [5.816, 4.759, 18.527], [2.544, 4.327, 19.104], [6.26, 5.757, 16.101], [6.927, 9.374, 14.323], [1.271, 9.59, 19.583], [1.793, 9.705, 15.523]]}, "run_times": ["melt and quench of 2 cells with the learned potential PET-MAD, 64 runs (165 atoms): 2,012 to 5,506 s each on 4 vCPUs (AMD EPYC, Intel Xeon).", "r²SCAN relaxation, 127 runs (165 atoms): 102 to 1,129 s each on 16 vCPUs (AMD EPYC, Intel Xeon).", "HSE06 single point, 4 runs (165 atoms): 474 to 1,427 s each on 16 vCPUs (AMD EPYC, Intel Xeon)."]}